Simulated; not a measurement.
{"formula": "MgHf4Ru5", "space_group": "P4/mmm", "property": "optical response and colour of a metal", "method": {"name": "r²SCAN", "program": "dft", "known_error": "In our tests on 21 metals, its reflectance near 633 nm missed the measured one by 4 percentage points in the median, but by 19 to 28 in copper, TiN and AuAl₂, and in an earlier test by 38 in VN."}, "notes": ["The spectrum is that of independent particles, without local fields or spin–orbit coupling. The free electrons' damping isn't calculated, but taken as 0.1 eV. The transitions between bands are smeared by 0.1 eV, and their lifetimes, which would smooth peaks and dips, are left out.", "A reflectance is a flat surface's at normal incidence, and the colour is that of its mirror reflection in daylight. They and ε are means over polarisations. The film is free-standing and has that mean ε, and the sunlight is AM1.5G. The sphere is far smaller than the wavelength, and a value for a range is a mean over photon energy. The dip is the lowest clear local minimum from 390 to 750 nm, and its place is only rough.", "The lowest plasmon is taken as the first energy at which ε₁ rises through zero with an ε₂ under 2, or under 5 if that zero is sharp. The strongest peak of energy loss can lie far higher. Over 8 eV ε₁ often grazes zero, so the plasmon can be many eV wide, and another zero could have counted. Its energy hasn't been tested against measurement."], "structure": {"cell": {"a": 3.22, "c": 15.94}, "sites": [["Mg", "1a", 0, 0, 0], ["Hf", "2g", 0, 0, 0.1923], ["Hf", "2g", 0, 0, 0.3975], ["Ru", "1d", 0.5, 0.5, 0.5], ["Ru", "2h", 0.5, 0.5, 0.1006], ["Ru", "2h", 0.5, 0.5, 0.2995]], "relaxed_in": "r²SCAN", "starting_structure": "a calculated one from the Alexandria database"}, "values": {"unscreened_plasma_energy_of_free_electrons_eV": 4.84, "polarisation_of_plasmon_and_onset": "none, as they are those of the mean ε", "lowest_plasmon_eV": 12.92, "interband_onset_eV": null, "reflectance_percent": {"450 nm": 47, "550 nm": 46, "633 nm": 51, "650 nm": 51}, "permittivity_at_633_nm": {"ε1": 5.5, "ε2": 21}, "dip_in_reflectance": {"wavelength_nm": 500, "reflectance_percent": 44}, "interband_ε2": {"0.5 eV": 31, "0.75 eV": 13, "1 eV": 12, "1.25 eV": 13, "1.5 eV": 16, "2 eV": 20, "3 eV": 18, "5 eV": 12}, "colour_CIELAB": {"L*": 74, "a*": 4, "b*": 0, "C*": 4}, "sunlight_absorbed_by_an_opaque_piece_percent": 48, "daylight_through_a_10_nm_film_percent": 26, "width_of_hyperbolic_range_eV": 0.0, "absorption_of_a_small_sphere_in_water_um2_per_um3": {"400 to 700 nm": 11, "700 to 1350 nm": 6.4}, "mean_interband_ε2_from_800_to_2500_nm": 15}, "ground_state": {"method": "r²SCAN", "program": "dft", "energy_above_hull_meV_per_atom": 27, "magnetic_order": "none"}, "notes_on_the_results": {"notes": ["The free electrons' plasma energy is 4.84 eV (4.9 across c and 4.8 along c). The mean ε₁ first rises through zero at 1.13 eV, but with an ε₂ of 15 that is too damped to count as a plasmon. The lowest zero that is sharp, or has little loss, is the plasmon at 12.92 eV.", "Up to 8 eV, the mean ε₂ of the transitions between bands has local peaks of 22 at 1.8 eV and 19 at 3.6 eV. It is already over 1 at 0.3 eV, the lowest energy that is looked at, so no onset is given. A clear window, in which it stays under 1 just above the plasmon, is looked for only where the plasmon lies under 5 eV.", "At 633 nm, depending on the polarisation, it reflects 52% across c and 48% along c, a contrast of 4 points.", "Between 0.5 and 5 eV, a small sphere of it in water absorbs with its most prominent peak at 1.20 eV, where its cross-section for each volume is 7.6 μm² per μm³ and ε is −2.1 + 13i for the polarisation that absorbs most. By 5 eV that cross-section has risen further, to 45. The sphere's plasmon needs ε₁ near −3.5 and a small ε₂.", "From 1.05 eV to 1.24 eV, ε₁ is negative for one polarisation and positive for another, and that is the widest of several such stretches. But to count as hyperbolic it has to be larger in size than ε₂ in both, and no such range is 0.05 eV wide. Within that stretch it comes nearest at 1.17 eV, where ε is 3.8 + 15i across c and −3.4 + 13i along c."]}, "run_times": {"this_property": ["r²SCAN single point with independent-particle optics (10 atoms, 392 k-points, 193 bands, k·p interpolation between the k-points): 3.0 min on 4 vCPUs (AMD EPYC)."]}}